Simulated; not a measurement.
{"formula": "Ba2PdPtIn4", "space_group": "Amm2", "property": "surface energy and work function", "of": {"face": "(0 0 1)", "terminations": ["Ba, with 2 In at 1.40 Å and Pd at 2.07 Å beneath it as cut", "Ba, with 2 In at 1.42 Å and Pt at 2.10 Å beneath it as cut"]}, "method": {"name": "r²SCAN on a slab", "program": "dft", "known_error": "In our r²SCAN tests, work functions were 0.2 eV too low on average and up to 0.7 (37 faces of 16 crystals), and five elements' mean surface energies within 21% of measurement; compounds' are untested."}, "notes": ["The surface stress is rough: in our test on one face of a metal, it went from 0.8 to 1.9 N/m with the mesh and the thickness.", "The cut breaks 21.8 Ba–In (3.76 to 3.77 Å), 5.4 Ba–Ba (4.20 Å), 2.7 Ba–Pd (3.23 Å) and 2.7 Ba–Pt (3.25 Å) bonds per nm², for the two new faces together.", "The slab's two sides differ, so its energy and stress are their means, and any pair of numbers is in the order of the terminations.", "The slab is bare and stoichiometric. A learned potential (PET-OMat) chose its cut and starting positions, from which r²SCAN relaxed it, with its middle held. A reconstruction may have been missed, and no other thickness was tried.", "The values leave out spin–orbit coupling."], "values": {"mean_surface_energy_J_per_m2": 0.6, "work_function_eV": [2.23, 2.18], "mean_tensile_surface_stress_averaged_over_directions_N_per_m": 0.7, "outer_atoms_move_out_from_slab_middle_A": [{"Ba": -0.22}, {"Ba": -0.2}]}, "structure": {"cell": {"a": 8.077, "b": 4.546, "c": 11.853}, "sites": [["Ba", "2a", 0, 0, 0], ["Ba", "2b", 0.5, 0, 0.0973], ["Pd", "2a", 0, 0, 0.2722], ["Pt", "2b", 0.5, 0, 0.8229], ["In", "4c", 0.1933, 0, 0.7152], ["In", "4c", 0.3075, 0, 0.3804]], "relaxed_in": "r²SCAN", "starting_structure": "a calculated one from the Open Quantum Materials Database", "slab": {"atoms": 24, "thickness_A": 17.8, "surface_cell": {"a": 4.55, "b": 8.08, "gamma": 90.0}}}, "ground_state": {"method": "r²SCAN", "program": "dft", "energy_above_hull_meV_per_atom": 3, "magnetic_order": "none"}, "notes_on_the_results": {"notes": ["Another cut of this face gives 0.67 J/m², as the mean of its two sides."]}, "run_times": {"this_property": ["The learned potential PET-OMat, first guess at the structure, which DFT may not use (8 atoms): 11 s on 4 vCPUs (Intel Xeon).", "The learned potential PET-OMat, screening and relaxations of candidate slabs, 3 runs (at most 112 atoms): from 24 s (1 face) to 1.8 min (13 faces) on 16 vCPUs (Intel Xeon), summing to 2.6 min.", "r²SCAN relaxation in a fixed cell, 6 runs (cell with vacuum): from 29 s (16 atoms, 64 k-points, 5 steps) to 1.9 min (40 atoms, 20 k-points, 6 steps) on 16 vCPUs, summing to 7.2 min.", "r²SCAN single point, 11 runs: from 20 s (8 atoms, 1,296 k-points) to 83 s (48 atoms, 42 k-points, cell with vacuum) on 16 vCPUs, summing to 9.6 min.", "Together these used 5.2 vCPU-hours.", "These runs were for 6 cuts of its faces together."]}}